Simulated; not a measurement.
{"formula": "AuSnS2", "space_group": "R-3m", "property": "orbital make-up of the electronic states", "method": {"name": "r²SCAN+rVV10, with Löwdin's projections of the states", "program": "our DFT code", "known_error": "In our tests on 61 crystals, our DFT code and VASP agreed within 0.05 eV on a centre and 1 point on a share nine times in ten, but another choice of orbitals often changes a share by 10 to 60% of itself, and typically moves a centre by 0.1 eV, or by 0.3 for an early metal's d and 0.7 for a metal's p."}, "notes": ["Our DFT code projects the states on free atoms' orbitals, made orthogonal by Löwdin's method, and our own script averages over energy, so counts and shares are approximate.", "A shell's centre is the mean energy of the middle 80% of its filled states, over all its element's atoms, and its marks are the means around their 10% and 90% points. Its count includes its share of the bonds, so a formally empty shell has one too.", "Energies are from the Fermi level, and states are counted down to −12 eV, or −17 for Sn 5s, Sn 5p and S 3p. A shell may have gaps between its marks, so its centre is a mean and needn't be a level. Weight in a distant band can pull a mark far out, and the centre too.", "Densities of states are of both spins, and are converged to about 5%, except beside narrow peaks and in dips. Those at the Fermi level are averaged over about 0.1 eV, so beside a steep edge they take in its tail.", "The rest of the states lies in shells that aren't named, such as most elements' outer s, or in no orbital, as between the atoms. Most metals' empty p shells aren't projected on, so their neighbours' counts and shares take in part of that weight.", "These states are calculated without spin–orbit coupling, which would split Au 5d and Sn 5p."], "values": {"filled_shells": {"Au 5d": {"electrons_per_atom": 9.5, "centre_eV": -3.95, "lower_mark_eV": -5.8, "upper_mark_eV": -2.6}, "Sn 5s": {"electrons_per_atom": 1.6, "centre_eV": -6.71, "lower_mark_eV": -11.7, "upper_mark_eV": -0.4}, "Sn 5p": {"electrons_per_atom": 1.8, "centre_eV": null, "lower_mark_eV": null, "upper_mark_eV": -2.8}, "S 3p": {"electrons_per_atom": 4.6, "centre_eV": -4.25, "lower_mark_eV": -7.5, "upper_mark_eV": -1.8}}, "states_at_the_fermi_level_per_eV_per_atom": 0.43, "mean_states_per_eV_per_atom_in_ranges_from_the_fermi_level": {"−1.5 to 0 eV": 0.17, "−0.3 to 0 eV": 0.37, "0 to 0.3 eV": 0.49, "0 to 1.5 eV": 0.17}, "shares_at_the_fermi_level_percent": {"S 3p": 53, "Sn 5s": 31, "Au 5d": 6, "Sn 5p": 1, "the rest": 10}, "states_at_the_fermi_level_per_eV_per_atom_of_its_element": {"Au 5d": 0.094, "Sn 5s": 0.52, "Sn 5p": 0.02, "S 3p": 0.45}}, "structure": {"cell": {"a": 3.994, "c": 22.044}, "sites": [["Au", "3a", 0, 0, 0], ["Sn", "3b", 0, 0, 0.5], ["S", "6c", 0, 0, 0.1023]], "relaxed_in": "r²SCAN+rVV10", "starting_structure": "a calculated one from the Alexandria database"}, "ground_state": {"method": "r²SCAN+rVV10", "program": "our DFT code", "energy_above_hull_meV_per_atom": 174, "magnetic_order": "none"}, "notes_on_the_results": {"notes": ["Part of Sn 5p lies far down, among the s bands, which pull its lower mark down to −14.4 eV, and can pull its centre too, which comes out at −6.40 eV, so neither is given as a value.", "Within 1.5 eV of the Fermi level the density of states, per eV and atom and averaged over about 0.1 eV, is highest (0.51) at +0.25 eV. It stays above half of that from −0.47 to +0.53 eV. Unaveraged, it is under 0.002, as in a gap or a very light band, from about +0.58 to +1.43 eV."]}, "run_times": {"this_property": ["Our DFT code, r²SCAN+rVV10 single point with density of states (4 atoms, 10×10×10 k-mesh, 19×19×19 k-mesh for the density of states): 17 s on 16 vCPUs (Intel Xeon)."]}}